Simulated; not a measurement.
{"formula": "LaOs2", "space_group": "P6_3/mmc", "property": "relaxed structure and ground state", "method": {"name": "revPBE", "program": "dft", "in_general": "The crystal is relaxed with density functional theory in a plane-wave PAW code, using revPBE, a GGA functional, with spin. DFT starts from a learned potential's guess (PET-MAD or PET-OMat) where that lies near the starting structure, and from the starting structure too where the guess goes far. A few collinear magnetic orders are tried wherever a moment survives, and the relaxation keeps the starting symmetry unless such an order lowers it. All this is at 0 K, for perfectly ordered crystals, without zero-point energy, spin–orbit coupling, a Hubbard U or long-range dispersion forces."}, "structure": {"cell": {"a": 5.399, "c": 9.321}, "sites": [["La", "4f", "1/3", "2/3", 0.0651], ["Os", "2a", 0, 0, 0], ["Os", "6h", 0.831, 0.662, 0.25]], "relaxed_in": "revPBE", "starting_structure": "a calculated one from the Materials Project", "before_relaxation": {"space_group": "P6_3/mmc", "cell": {"a": 5.346, "c": 9.327}, "sites": [["La", "4f", "1/3", "2/3", 0.0651], ["Os", "2a", 0, 0, 0], ["Os", "6h", 0.8308, 0.6616, 0.25]]}}, "values": {"volume_Å3_per_atom": 19.6, "density_g_per_cm3": 14.66, "formation_energy_eV_per_atom": -0.037, "band_gap_eV": 0.0, "magnetic_order": "none"}, "notes_on_the_results": {"notes": ["Relaxed LaOs₂: space group P6_3/mmc, 12 atoms in the primitive cell, 19.60 Å³ per atom, 14.66 g/cm³", "Neighbours: La has 12 Os (3 at 3.18, 6 at 3.20 and 3 at 3.31 Å) and 4 La (3 at 3.34 and 1 at 3.45 Å). Os1 has 6 Os at 2.82 Å and 6 La at 3.18 Å [icosahedron]. Os2 has 6 Os (2 at 2.66, 2 at 2.74 and 2 at 2.82 Å) and 6 La (4 at 3.20 and 2 at 3.31 Å) [icosahedron].", "Formation energy: −0.037 eV per atom, from double hcp La (space group P6_3/mmc) and hcp Os (space group P6_3/mmc).", "Magnetism: no moments. No lower state came from starting with parallel or opposed spins.", "Band gap (revPBE): none, so it is a metal. The density of states at the Fermi level, averaged over about 0.1 eV, is 1.08 per eV per atom."]}, "run_times": {"this_calculation": ["revPBE single point, 15 runs (12 atoms): from 9 s (192 k-points, light settings) to 52 s (196 k-points, spin-polarised, light settings) on 4 vCPUs, summing to 5.0 min.", "revPBE single point, 4 runs (spin-polarised, light settings): from 12 s to 27 s (both of those: 24 atoms, 96 k-points) on 16 vCPUs, summing to 75 s.", "revPBE relaxation (12 atoms, 245 k-points, 7 steps): 41 s on 4 vCPUs (Intel Xeon).", "revPBE relaxation (12 atoms, 486 k-points, 4 steps): 8 s on 16 vCPUs (AMD EPYC).", "revPBE single point with band energies (12 atoms, 320 k-points, bands at 90 k-points): 26 s on 4 vCPUs (Intel Xeon).", "Together these used 47 vCPU-minutes."]}}